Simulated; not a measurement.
{"formula": "CsBiSnCl6", "space_group": "P312", "property": "phonon spectrum", "method": {"name": "harmonic phonons by finite displacements in r²SCAN+rVV10", "program": "Our DFT code for the forces and phonopy 4.13 for the interpolation, with our own scripts for the force constants and sums", "known_error": "In our tests of r²SCAN, 11 of 136 crystals with a measured structure had an imaginary mode, and in 7 crystals whose lowest mode was at 20i to 73i cm⁻¹, VASP's lay within 9 cm⁻¹ of it."}, "notes": ["The force constants are from frozen waves at 4 distinct wavevectors, on a superlattice that is at least 14 Å across.", "The LO–TO splitting is from Born charges and ε∞ found by perturbation theory in our DFT code with r²SCAN.", "The zone's boundary is listed only where a wave doubles the cell.", "The dispersion's lines are in the reciprocal axes of the conventional cell, and run from Γ up to the wave that doubles the primitive cell. A point with * is interpolated, which is least sure for the lowest branches, and can make a real mode imaginary. At ζ = 0 the longitudinal modes have their shift for that direction.", "A negative frequency is an imaginary one.", "The vibrations are calculated without spin–orbit coupling, which can shift them with such heavy atoms.", "The remaining notes are on the crystal's structure and ground state.", "Without spin–orbit coupling, the gap in r²SCAN+rVV10 of a compound of Pb, Bi or Po can be far wider than the real one, as it is in PbTe and Bi₂Te₃.", "With spin–orbit coupling a gap in r²SCAN+rVV10 is usually too narrow, so it needn't be nearer the real one than the gap without."], "caution": "Some of these results are doubtful; see the notes after them.", "structure": {"cell": {"a": 7.275, "c": 7.255}, "sites": [["Cs", "1a", 0, 0, 0], ["Bi", "1d", "1/3", "2/3", 0.5], ["Sn", "1f", "2/3", "1/3", 0.5], ["Cl", "6l", 0.0126, 0.3872, 0.2784]], "relaxed_in": "r²SCAN+rVV10", "starting_structure": "a calculated one from the Alexandria database"}, "values": {"has_imaginary_modes": true, "most_imaginary_frequency_cm-1": -48, "most_imaginary_at": "Γ", "highest_frequency_cm-1": 248, "optical_frequencies_at_gamma_cm-1": [-48, 34, 34, 39, 49, 54, 54, 62, 62, 62, 85, 92, 92, 98, 98, 147, 147, 186, 186, 200, 205, 207, 207, 246], "frequencies_at_zone_boundary_cm-1": {"A": [-41, 26, 26, 28, 28, 29, 43, 45, 45, 46, 63, 63, 70, 75, 94, 94, 101, 101, 147, 147, 184, 184, 200, 206, 206, 241, 246], "M": [-34, -14, 17, 24, 36, 36, 42, 49, 52, 56, 63, 66, 73, 76, 77, 92, 101, 141, 147, 168, 187, 197, 199, 206, 209, 223, 248], "L": [-31, -18, 5, 22, 35, 36, 44, 51, 52, 55, 61, 67, 68, 82, 85, 90, 101, 133, 148, 162, 194, 196, 200, 202, 209, 213, 247]}, "dispersion_cm-1": {"(ζ, 0, 0)": {"ζ = 0": [-48, 0, 0, 0, 34, 36, 39, 49, 54, 57, 62, 62, 62, 85, 92, 94, 98, 146, 147, 167, 186, 200, 205, 206, 207, 231, 246], "ζ = 1/4*": [-42, -17, 11, 26, 29, 30, 41, 45, 47, 55, 61, 66, 69, 78, 87, 97, 103, 142, 146, 168, 187, 199, 200, 207, 208, 228, 247], "ζ = 1/2": [-34, -14, 17, 24, 36, 36, 42, 49, 52, 56, 63, 66, 73, 76, 77, 92, 101, 141, 147, 168, 187, 197, 199, 206, 209, 223, 248]}, "(ζ, ζ, 0)": {"ζ = 0": [-48, 0, 0, 0, 34, 36, 39, 49, 54, 57, 62, 62, 62, 85, 92, 94, 98, 146, 147, 167, 186, 200, 205, 206, 207, 231, 246], "ζ = 1/3*": [-28, -20, -16, 24, 30, 31, 49, 56, 57, 64, 66, 69, 76, 82, 91, 93, 96, 110, 151, 173, 188, 196, 199, 200, 216, 219, 247], "ζ = 1/2": [-34, -14, 17, 24, 36, 36, 42, 49, 52, 56, 63, 66, 73, 76, 77, 92, 101, 141, 147, 168, 187, 197, 199, 206, 209, 223, 248]}, "(0, 0, ζ)": {"ζ = 0": [-48, 0, 0, 0, 34, 34, 40, 51, 54, 54, 62, 62, 62, 88, 92, 92, 98, 98, 147, 147, 186, 186, 200, 207, 207, 242, 246], "ζ = 1/4*": [-44, 15, 16, 18, 30, 34, 41, 50, 50, 51, 61, 62, 64, 84, 93, 93, 100, 100, 147, 147, 184, 187, 200, 205, 208, 242, 246], "ζ = 1/2": [-41, 26, 26, 28, 28, 29, 43, 45, 45, 46, 63, 63, 70, 75, 94, 94, 101, 101, 147, 147, 184, 184, 200, 206, 206, 241, 246]}}, "density_of_states": {"bin_width_cm-1": 20, "percent_of_modes": [3, 12, 14, 14, 8, 4, 3, 5, 3, 9, 10, 3, 4], "percent_imaginary": 7.5}, "mean_frequency_cm-1": null, "zero_point_energy_meV_per_atom": null, "vibrational_entropy_J_per_K_mol_atoms": null, "isochoric_heat_capacity_J_per_K_mol_atoms": null}, "ground_state": {"method": "r²SCAN+rVV10", "program": "our DFT code", "energy_above_hull_meV_per_atom": 68, "magnetic_order": "none"}, "notes_on_the_results": {"notes": ["There are imaginary modes at 4 of the 4 wavevectors that were calculated. The lowest calculated mode is 48i cm⁻¹ at Γ. It has 87% of its kinetic energy on Cl, and moves the atoms mostly perpendicular to c. Cl moves furthest. So the crystal would distort at 0 K, unless zero-point motion prevents it. Heat can make such a structure stable, which harmonic phonons can't show.", "The optical frequencies at Γ are without the shift of the longitudinal modes, which takes none above the highest.", "The sums over the modes don't count as values, since they need every mode to be real. With every imaginary mode, which is 7.5% of all, taken as a real one of the same size, the sums over the zone give a mean frequency of 104 cm⁻¹, a zero-point energy of 19.4 meV per atom, and at 298 K an entropy of 50.0 and a heat capacity of 24.2 J/(K·mol of atoms). The lowest gap in the spectrum runs from 175 to 183 cm⁻¹."]}, "run_times": {"this_property": ["Our DFT code, r²SCAN+rVV10 single point, 13 runs (9 atoms, 4×4×4 k-mesh): 19 to 33 s each on 4 vCPUs (Intel Xeon), summing to 6.6 min.", "Our DFT code, r²SCAN+rVV10 single point, 34 runs (18 atoms, 32 k-points): 8 to 31 s each on 16 vCPUs, summing to 11 min.", "Our DFT code, r²SCAN DFPT permittivity and Born charges with their ground state (9 atoms, 4×4×4 k-mesh, further k-points of its own for the field's response): 11 s on 16 vCPUs (Intel Xeon).", "phonopy, phonon spectrum and thermal properties from given force constants (9 atoms): 3 s on 4 vCPUs (Intel Xeon).", "phonopy, phonon density of states from given force constants (9 atoms): 2 s on 4 vCPUs (Intel Xeon).", "phonopy, phonon dispersion from given force constants (9 atoms): 2 s on 4 vCPUs (Intel Xeon).", "Together these used 3.3 vCPU-hours."]}}